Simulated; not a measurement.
{"formula": "C4H11Br2N", "space_group": "Pnma", "property": "Bader charges", "method": {"name": "r²SCAN+rVV10, with Bader's analysis of the density", "program": "our DFT code", "known_error": "In our tests on over 100 crystals, our DFT code's and VASP's mean charges of an element differed by 0.01 e in the median, and by about 0.3 e at most, in perchlorates, where our DFT code's match a calculation with all the electrons."}, "notes": ["Sites are numbered by element in the order of the structure's list, and are given only where an element's atoms differ by 0.05 e or more.", "A Bader charge is not an oxidation state: in a salt it's usually smaller, and in an alloy it also counts how the atoms share the space.", "Our own script averages the atoms' charges, and gives any maximum of the density on a bond between two like atoms of a non-metal or metalloid to those atoms.", "The remaining notes are on the crystal's structure and ground state.", "In a crystal of molecules, the gap in r²SCAN+rVV10 was typically 35 to 45% narrower than by G₀W₀ in our tests."], "values": {"mean_charges_e": {"C": 0.21, "H": 0.09, "N": -1.04, "Br": -0.41}, "charges_of_unlike_sites_e": {"H1": 0.09, "H2": 0.1, "H3": 0.09, "H4": 0.1, "H5": 0.07, "H6": 0.12, "Br1": -0.08, "Br2": -0.74}, "mean_basin_volumes_Å3": {"C": 9.0, "H": 5.8, "N": 7.2, "Br": 37.9}}, "structure": {"cell": {"a": 19.437, "b": 6.913, "c": 5.617}, "sites": [["C", "4c", 0.0408, 0.25, 0.1443], ["C", "4c", 0.1631, 0.25, 0.1861], ["C", "8d", 0.1092, 0.0738, 0.8505], ["H", "4c", -0.0013, 0.25, 0.0158], ["H", "8d", 0.0397, 0.1199, 0.2537], ["H", "8d", 0.0649, 0.079, 0.7325], ["H", "8d", 0.1073, 0.5535, 0.9647], ["H", "8d", 0.1567, 0.0754, 0.7484], ["H", "8d", 0.1577, 0.1184, 0.2912], ["N", "4c", 0.1069, 0.25, 0.0046], ["Br", "4c", 0.2552, 0.25, 0.0503], ["Br", "4c", 0.4179, 0.25, 0.884]], "relaxed_in": "r²SCAN+rVV10", "starting_structure": "a measured one from the Crystallography Open Database"}, "ground_state": {"method": "r²SCAN+rVV10", "program": "our DFT code", "energy_above_hull_meV_per_atom": 135, "magnetic_order": "none"}, "notes_on_the_results": {"notes": ["The basins leave out 3% of the cell, where the density is under 0.001 electrons per bohr³."]}, "run_times": {"this_property": ["Our DFT code, r²SCAN+rVV10 single point with Bader charges (72 atoms, 48 k-points): 17 s on 16 vCPUs (AMD EPYC)."]}}